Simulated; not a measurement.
{"step": "cyclo[CH2CH2CH2CH2CH]* → cyclo[CH2CH2CH2CHCH]* + H*", "face": "PtSi(011)", "about": "Part of a network of reactions for the thermal atomic layer deposition of PtSi on itself. The slab was cut from the crystal at rev-vdW-DF2's lattice (a = 5.657, b = 3.626, c = 5.967 Å), and is 8.2 Å thick, with its lowest 50% of atoms held and Si outermost. In rev-vdW-DF2 it had the lowest surface energy of 37 endings of 9 low-index faces that aren't polar, each in its smallest cell, at chemical potentials midway between those of the film's equilibria with its two neighbouring solids. In rev-vdW-DF2's tests of this slab with Cl, CO and an adatom, a finer k-mesh than the energies' moved an energy of adsorption by up to 0.02 eV (1.4%), and more held layers by 0.11 eV (9.7%), where the percentages are of those energies' mean size.", "method": "Plane-wave PAW DFT in our DFT code. rev-vdW-DF2 made the structures and vibrations, from starts that learned potentials proposed, and r²SCAN+rVV10, optB88-vdW and RPBE are single points on those structures. optB88-vdW is close kin to rev-vdW-DF2, so their agreement shows little, and RPBE has no dispersion, so it binds large fragments too weakly. A star marks what is adsorbed. Each fragment is alone in its cell on a clean face, where a film that grows is crowded and rough. Energies are electronic, with no zero-point energy unless they say so. The slab is Pt48Si48, with its lowest 48 atoms held, in a cell of 1.58 nm² by 25 Å, with a dipole correction. Its k-mesh is 2×2 shifted for structures and 2×2 shifted for energies, which are extrapolated from a Gaussian smearing of 0.2 eV. Each energy had a search for lower electronic states. rev-vdW-DF2's also tested for a magnet, and the other methods have spin only where it found one. Wavenumbers are with the slab held still, so by the reduced mass the stretch of a bond to one of its atoms is too low, by up to about half where that atom is much the lighter. Reactants and products are each at their lowest found, and apart, from runs that aren't among those timed here. Atoms count as bonded within 1.22 times the sum of their covalent radii plus 0.1 Å, and hollows of different stacking aren't told apart.", "search": "The learned potential PET-MAD began 18 scans and 40 guesses with the bonds half made, and refined the lowest, which it also tried at 24 other places. Another learned potential climbed from 32 copies of the lowest tops. DFT tried 3 of the lowest paths, and a lower one may exist. Moves between sites and conformers are taken to be faster than the step. One calculator jumped between all these structures, which is the likely cause of any warning on its trajectory's energy.", "known_errors": ["Against 15 barriers of small molecules on Ru, Rh, Ir and NiAl, derived from measurements (three are those of functionals that match molecular beams, one of them RPBE), the mean absolute error was 0.41 eV (46% of the mean size) in rev-vdW-DF2, 0.50 (55%) in r²SCAN+rVV10, 0.35 (39%) in optB88-vdW and 0.16 (18%) in RPBE. On average rev-vdW-DF2 put the 7 from the gas 0.56 eV (77%) too low, the 5 splittings on the surface 0.29 eV (31%) too low and the 3 recombinations 0.28 eV (22%) too high. In rev-vdW-DF2, 29 differences between them of over 0.2 eV (0.87 on average) were 58% off, and 86% had the right sign. So rev-vdW-DF2 missed our pass mark (0.2 eV and 25%, with differences under 50% off and 85% right in sign). RPBE met it. Trends between faces are barely tested. No measured case had a halogen, a precursor or a large ligand, or was on Mo or a silicide.", "A random 162 steps were searched again on PET-MAD alone, about three times as hard and from another seed. In rev-vdW-DF2 its top was over 0.1 eV lower (about 14% of a typical barrier) in 24, and that much higher in 11. Only 10 of the lower ones were converged saddles that lead to the products, and those were at most 0.5 eV lower.", "As a test of the program alone, VASP made r²SCAN+rVV10 single points on the same structures for 1099 steps of smaller fragments without spin. Its barriers differed from our DFT code's by a mean 0.004 eV (0.6% of their mean size), and by at most 0.03."], "outcome": "The top is a saddle that was converged on DFT's forces, with a negative curvature along its mode. DFT relaxations from its two sides gave the structures before and after it. Those could stop at 0.05 eV/Å, so either may be a shelf and no true minimum.", "top_above_the_reactants_eV": {"rev-vdW-DF2": 1.2, "r²SCAN+rVV10": 1.23, "optB88-vdW": 1.23, "RPBE": 1.19, "range": "0.04 eV, 3% of their mean size (0.03 eV without RPBE)"}, "reaction_energy_eV": {"rev-vdW-DF2": -0.26, "r²SCAN+rVV10": -0.43, "optB88-vdW": -0.23, "RPBE": -0.24, "range": "0.20 eV, 69% of their mean size (0.20 eV without RPBE)", "signs": "agree"}, "rates": {"about": "By transition-state theory, at kT/h over the highest in free energy of the top and the two sides, with no tunnelling, diffusion or count of equivalent paths. Where two fragments meet, a constant is per site, and is to be multiplied by both coverages. The adsorbate's atoms vibrate harmonically on a rigid slab, with imaginary modes and those under 50 cm⁻¹ raised to that, which understates the entropy of what is loosely bound.", "°C": [200, 300, 400], "forward": {"rev-vdW-DF2_zero_point_change_to_the_top_eV": -0.18, "rev-vdW-DF2_prefactor_over_the_top_at_300_°C_per_s": "3.7e+12", "log10_rate_constant_per_s": {"rev-vdW-DF2": [1.6, 3.6, 5.0], "r²SCAN+rVV10": [1.2, 3.3, 4.7], "optB88-vdW": [1.3, 3.3, 4.8], "RPBE": [1.7, 3.7, 5.1], "range": [0.5, 0.4, 0.4], "range_without_RPBE": [0.4, 0.3, 0.3]}}, "backward": {"rev-vdW-DF2_zero_point_change_to_the_top_eV": -0.08, "rev-vdW-DF2_prefactor_over_the_top_at_300_°C_per_s": "2.8e+13", "log10_rate_constant_per_s": {"rev-vdW-DF2": [-1.3, 1.3, 3.2], "r²SCAN+rVV10": [-3.5, -0.5, 1.6], "optB88-vdW": [-1.3, 1.4, 3.2], "RPBE": [-1.0, 1.6, 3.4], "range": [2.5, 2.1, 1.8], "range_without_RPBE": [2.2, 1.9, 1.6]}}}, "in_rev-vdW-DF2": {"apart": {"cyclo[CH2CH2CH2CH2CH]*": "C to 1 Si", "cyclo[CH2CH2CH2CHCH]*": "C to 1 Si (×2)", "H*": "H to 1 Si"}, "along_the_path": {"before": {"eV_against_the_top_on_the_structures_mesh": -1.19, "parting_C3–H5_Å": 1.1, "bonded": "C to 1 Si"}, "top": {"eV_against_the_top_on_the_structures_mesh": 0.0, "parting_C3–H5_Å": 1.93, "bonded": "C to 1 Si; H to 1 Si"}, "after": {"eV_against_the_top_on_the_structures_mesh": -0.33, "parting_C3–H5_Å": 3.42, "bonded": "C to 1 Si; H to 1 Si"}}, "at_the_top": {"bonds_to_the_slab_Å": {"C1–Si(s)": [2.04], "H5–Si(s)": [1.55]}, "own_bonds_Å": {"C1–C3": 1.44, "C3–C6": 1.5, "C6–C9": 1.54, "C1–C12": 1.55, "C9–C12": 1.53}, "bader_charge_e": -0.72, "bader_charges_e": {"C1": -0.47, "C3": -0.04, "C6": 0.04, "C9": 0.04, "C12": 0.04}, "work_function_eV": {"clean": 5.07, "with_it": 4.33}, "largest_move_of_a_slab_atom_Å": 0.12, "wavenumbers_cm-1": "517i 53 64 109 138 204 249 334 470 550 650 719 795 826 839 882 902 908 954 994 1004 1054 1098 1158 1195 1227 1251 1271 1302 1336 1403 1431 1443 1721 2856 2918 2923 2933 2976 2981 3009 3091", "structure_Å": "C1 0.00 0.00 1.96; H2 -0.04 1.09 2.14; C3 -1.09 -0.71 2.56; H4 -2.05 -0.23 2.77; H5 -2.22 -1.75 1.39; C6 -0.60 -1.93 3.28; H7 -1.27 -2.80 3.22; H8 -0.52 -1.67 4.36; C9 0.79 -2.16 2.69; H10 1.47 -2.72 3.35; H11 0.70 -2.72 1.74; C12 1.29 -0.74 2.39; H13 1.68 -0.26 3.30; H14 2.09 -0.71 1.63; Si(s) -0.02 0.23 -0.07; Si(s) -2.39 -2.23 -0.08"}}, "run_times": ["a search for a fragment's poses with the learned potential PET-MAD (110 atoms): 649 s on 16 vCPUs (Intel Xeon).", "a search for a step's saddles with the learned potential PET-MAD (110 atoms): 1,453 s on 16 vCPUs (Intel Xeon).", "rev-vdW-DF2 search for a saddle and its ends in our DFT code, with the learned potential PET-MAD choosing the steps, 2 runs (110 atoms): 1,008 to 1,181 s each on 16 vCPUs (AMD EPYC, Intel Xeon).", "rev-vdW-DF2 relaxation of a slab in our DFT code (96 atoms): 43 s on 16 vCPUs (AMD EPYC).", "rev-vdW-DF2 single point on a slab in our DFT code, with a search for lower electronic states, 3 runs (96 to 110 atoms): 25 to 295 s each on 16 vCPUs (AMD EPYC).", "r²SCAN+rVV10 single point on a slab in our DFT code, with a search for lower electronic states, 2 runs (96 to 110 atoms): 137 to 241 s each on 16 vCPUs (AMD EPYC, Intel Xeon).", "optB88-vdW single point on a slab in our DFT code, with a search for lower electronic states, 2 runs (96 to 110 atoms): 42 to 123 s each on 16 vCPUs (AMD EPYC, Intel Xeon).", "RPBE single point on a slab in our DFT code, with a search for lower electronic states, 2 runs (96 to 110 atoms): 25 to 36 s each on 16 vCPUs (AMD EPYC).", "searches for saddles and their ends with a learned potential, and not DFT (110 atoms): 10 s on one shared H100.", "rev-vdW-DF2 force constants of an adsorbate by finite differences in our DFT code, 3 runs (110 atoms): 598 to 2,381 s each on 16 vCPUs (AMD EPYC, Intel Xeon)."]}